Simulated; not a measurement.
{"formula": "C28H20Br2HgN8O2", "space_group": "P-1", "property": "point defect", "of": {"defect": "F on O's site"}, "method": {"name": "r²SCAN+rVV10 supercell at one k-point, searched from several starting structures in PBEsol, relaxed in VASP, given its energies by single points in our DFT code, corrected for its size, and set against HSE06's band edges", "program": "VASP 6.6.1 for the supercells' structures, with our DFT code for their energies, our DFT code for the band edges and the permittivity, and pydefect 0.10.1 for the correction", "known_error": "Twenty donors' levels were 0.15 eV from measured ones on average, but the seven deeper than 0.1 eV were 0.4 off and the worst 1.4; formation energies were 0.5 eV off for Schottky and Frenkel pairs, nearly all in halides, and a like calculation of neutral oxygen vacancies was 0.8 eV off. All those tests but the oxygen vacancies' had VASP's energies for the supercells, and not our DFT code's. The cells weren't relaxed again in our DFT code, which would usually change the energies only slightly. A capture's relaxation and emission peak are more sensitive to that."}, "notes": ["Charges from +1 to −1 were calculated, in a supercell of 183 atoms whose images lie 11.4 Å apart. There, at one mean-value k-point, away from Γ, VASP relaxed ten defect structures with PBEsol, and then, with r²SCAN+rVV10, the best at each charge that the defect held. A relaxation stops, often at its first step in the second functional, once it is predicted to gain under 4 meV more in the first or 8 meV in the second, and that gain is counted. One that runs out of steps may have up to 50 meV left. The size correction (after Kumagai and Oba) uses a static permittivity of 3.6 to 5.6 by axis.", "The remaining notes are on the crystal's structure and ground state.", "The gap in r²SCAN+rVV10 is typically 20 to 30% too narrow, by our tests."], "caution": "Some of these results are doubtful; see the notes after them.", "structure": {"cell": {"a": 3.8, "b": 12.009, "c": 14.173, "alpha": 99.27, "beta": 90.89, "gamma": 90.61}, "sites": [["Hg", "1a", 0, 0, 0], ["C", "2i", -0.0024, 0.8959, 0.6616], ["C", "2i", 0.0158, 0.5637, 0.8015], ["C", "2i", 0.0369, 0.4776, 0.7216], ["C", "2i", 0.0421, 0.3037, 0.5709], ["C", "2i", 0.0741, 0.0953, 0.2415], ["C", "2i", 0.1016, 0.6321, 0.2733], ["C", "2i", 0.1281, 0.2075, 0.4042], ["C", "2i", 0.1332, 0.458, 0.1156], ["C", "2i", 0.1922, 0.4943, 0.6354], ["C", "2i", 0.1998, 0.4078, 0.5597], ["C", "2i", 0.1856, 0.0793, 0.7841], ["C", "2i", 0.2459, 0.6524, 0.1865], ["C", "2i", 0.2612, 0.5671, 0.1095], ["C", "2i", 0.2711, 0.0676, 0.6877], ["O", "2i", 0.3143, 0.2773, 0.3738], ["N", "2i", 0.0174, 0.2131, 0.4955], ["N", "2i", 0.0203, 0.9971, 0.8191], ["N", "2i", 0.1011, 0.717, 0.3494], ["N", "2i", 0.177, 0.9758, 0.6264], ["H", "2i", 0.1246, 0.8547, 0.4912], ["H", "2i", 0.1226, 0.6467, 0.7965], ["H", "2i", 0.1495, 0.3911, 0.0546], ["H", "2i", 0.2079, 0.1627, 0.2131], ["H", "2i", 0.2536, 0.1546, 0.8344], ["H", "2i", 0.3055, 0.5762, 0.63], ["H", "2i", 0.3144, 0.4175, 0.4924], ["H", "2i", 0.3432, 0.7363, 0.1818], ["H", "2i", 0.3736, 0.5843, 0.0435], ["H", "2i", 0.4214, 0.1331, 0.661], ["Br", "2i", 0.5657, 0.1709, 0.0259]], "relaxed_in": "r²SCAN+rVV10", "starting_structure": "a measured one from the Crystallography Open Database"}, "values": {"host_band_gap_eV": 2.5, "stable_charges": [1, 0], "further_charges_may_be_stable": true, "transition_levels": [{"charges": "+1/0", "above_valence_band_eV": 0.88, "below_conduction_band_eV": 1.61}], "formation_energy_with_fermi_level_at_valence_band_top_eV": {"+1": 1.1, "0": 1.98, "-1": 5.15}, "formation_energy_with_fermi_level_in_mid_gap_eV": 1.98, "growth_for_these_energies": {"chemical_potentials_from_elements_at_0_K_eV": {"F": -3.89, "O": -2.56}, "in_equilibrium_with": ["the phases into which the crystal would decompose, in its place", "elemental C", "solid NH₃ from the Materials Project", "solid C₃H₆N₆", "solid NH₄CH₂O₂N from the Materials Project", "solid NH₄F·NH₃ from the Materials Project"]}, "unpaired_electrons": {"+1": 0, "0": 1}, "capture_of_a_carrier": {"charge_before": 1, "captures": "electron", "zero_phonon_line_eV": 1.61, "relaxation_energy_eV": 0.37, "mean_phonon_energy_meV": 139, "huang_rhys_factor": null, "classical_barrier_to_nonradiative_capture_eV": null, "emission_peak_if_radiative_eV": 1.24, "emission_width_at_300_K_eV": 0.54}}, "ground_state": {"method": "r²SCAN+rVV10", "program": "our DFT code", "energy_above_hull_meV_per_atom": 231, "magnetic_order": "none"}, "notes_on_the_results": {"notes": ["Aligned by the mean electrostatic potential, HSE06's valence-band top lies 0.26 eV below r²SCAN+rVV10's, and its conduction-band bottom 0.41 eV above r²SCAN+rVV10's, whose gap is 1.83 eV with the supercell's settings. These values leave out spin–orbit coupling, which hardly changes the ground state's gap. Unless it is said below, a deep level stays put while those edges move, so its depth changes by that edge's shift.", "The formation energies and levels are from single points in our DFT code with r²SCAN+rVV10, at the same k-point, on the structures that VASP relaxed: the perfect cell's and the defect's at charges of +1, 0 and −1. The elements' energies are our DFT code's too, as the chemical potentials are. The structures, the spins, the orbitals that decide which states count and the relaxation that follows a capture are VASP's. So are r²SCAN's own gap and band edges above, and the energy by which the perfect crystal traps a carrier, which therefore compares only roughly with the energies here.", "At a charge of +1, it has 1 C at 1.32 Å, where O had 1 C at 1.23 Å, and lies 0.4 Å off the site. At a charge of 0, with one unpaired electron and 50% of the atoms' spin on two C and one N, it has 1 C at 1.34 Å, where O had 1 C at 1.23 Å.", "By these energies the crystal can't form from Br₂, H₂, N₂ and O₂ at 1000 K and 1 bar (−1.08 eV for Br, −0.71 eV for H, −1.03 eV for N and −1.10 eV for O), so, of the growths that its competing phases allow, the one that needs the least of those gases is taken, whether or not it is the best. These energies put the crystal 231 meV per atom above its competing phases of other formulas, so it is taken as level with them, which narrows the chemical potentials' range or fixes them.", "At a charge of +1 the defect can capture an electron from the conduction-band bottom, which frees 1.61 eV. The atoms then move, by 2.6 amu^½ Å in mass-weighted distance, and give 0.37 eV to phonons, so the emission peaks at 1.24 eV. Of that relaxation, 0.11 eV is the correction for the cell's size, mostly for the ions' polarisation beyond it. The motion and its forces are only those within the cell. By the forces that set off that motion, the phonons' mean energy is 139 meV. That makes the band 0.53 eV wide at half its height in the cold, and 0.54 eV at 300 K. The classical barrier to capture and the Huang–Rhys factor are too sensitive to the small forces that were left on the initial structure to be given. Any error in HSE06's gap passes into these energies. Stiff modes rule the phonons' mean energy, and far softer ones the atoms' motion, so a Huang–Rhys factor made from that energy couldn't be trusted. The electron is taken from its band's edge, though by this method it first traps itself in this crystal, by perhaps 0.29 eV, which would lower the zero-phonon line by as much. In our tests in GaN, this method's emission peaks were 0.15 to 0.9 eV too low.", "At a charge of −1 the extra electrons spread widely from each of the search's usual starting structures that settled in PBEsol, whose conduction band lies too low. So three distorted starting structures were relaxed again at a k-point where that band lies 0.09 eV higher. None gave a settled structure with those electrons localised in the gap. A DX centre isn't ruled out.", "No growth is in equilibrium with so unstable a crystal. Its own atoms' chemical potentials are on average 0.23 eV higher than those that are used, and one element's may be many times that, which would shift the formation energies, but not the levels.", "At a charge of −1, where it isn't stable, the last carriers may be the band's own, which only so small a cell holds near the defect. Only the nearest neighbours are listed, so longer bonds may be left out. HSE06 often makes so wide a gap too narrow, by a few tenths of an eV or, in the widest, by over 2 eV, so levels may lie further from one edge or both than is given, and one just inside the true gap may be missed. The edges' error also passes into the formation energies of charged states, and of those with a shallow or localised carrier.", "The remaining notes are on the crystal's structure and ground state.", "The crystal's relaxation moved far from the starting structure.", "Its volume ends 7% smaller than in the measured structure from which it began. The calculation leaves out thermal and zero-point expansion."]}, "run_times": {"this_property": ["Our DFT code, r²SCAN single point, 2 runs (61 atoms): 10 s (16 k-points) and 21 s (72 k-points) on 16 vCPUs.", "Our DFT code, r²SCAN single point with band energies, 3 runs (61 atoms): from 17 s (16 k-points, bands at 30 k-points) to 30 s (16 k-points, bands at 71 k-points) on 16 vCPUs, summing to 73 s.", "Our DFT code, HSE06 single point with band energies (61 atoms, 20 k-points, bands at 2 k-points): 9.7 min on 32 vCPUs (Intel Xeon).", "Our DFT code, r²SCAN DFPT Γ-point phonons, permittivity and Born charges with their ground state (61 atoms, 24 k-points, further k-points of its own for the field's response): 3.3 min on 16 vCPUs (AMD EPYC).", "Our DFT code, r²SCAN DFPT Γ-point phonons with their ground state (61 atoms, 108 k-points): 51 min on 16 vCPUs (Intel Xeon).", "pydefect, finite-size charge corrections, 10 runs: 2 to 3 s each on 4 vCPUs, summing to 28 s.", "Our DFT code, r²SCAN+rVV10 single point, 4 runs (183 atoms, 1 k-point): from 1.7 min (spin-polarised) to 5.7 min on 4 vCPUs (Intel Xeon), summing to 12 min.", "Our DFT code, r²SCAN+rVV10 single point with band energies (61 atoms, 32 k-points, bands at 4 k-points): 5.2 min on 4 vCPUs (Intel Xeon).", "Its runs, timed or not, include those on the perfect crystal, and any on an element, but not those behind its hull of competing phases."]}}